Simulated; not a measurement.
{"material": "amorphous SiO₂/largely crystalline HfO₂ with an oxide layer of 50% Ti and 50% U", "family": "dipole layers between amorphous silica and largely crystalline hafnia", "design": {"dopant": "U", "codopant": "Ti", "share": 50}, "added_cations_1e14_per_cm2": {"Ti": 3.63, "U": 3.63}, "method": "Learned potentials made this structure. NEP89 quenched the two films, and PET-MAD relaxed them, and then, with every mass set to 25 u, melted the middle of the stack at 5000 K, held it at 3200 K for 4.5 ps, cooled it to 1400 K in 9 ps and then to 100 K, and relaxed it. r²SCAN at 500 eV (PAW, Γ point, dipole correction) then relaxed it for up to 12 steps, towards 0.12 eV/Å. Atoms tagged 0 stayed where the potentials put them, and those tagged 2 moved as one body. The undoped stacks' and crystalline oxides' values were calculated beforehand in the DFT code, with the same PAW files. A threshold shift is the vacuum step of a blank, which is the same stack with a layer of HfO₂, less this stack's.", "check_against_measurements": "This method missed its check: for six elements, differences between mean shifts were 0.32 V off, where 0.25 was allowed and predicting no change gives 0.44. That supports a large change's direction, and not its size. The other quantities are unchecked. Measured with Ti alone, in other stacks: about +0.25 V for 1 nm of its oxide (Maeng et al., Applied Physics Letters 96, 082905, 2010). No measured shift was compared for U.", "limits": "There is no silicon channel, gate metal or fixed charge, and the layer was put at the interface by hand. The potentials have no explicit long-range electrostatics. PET-MAD's energies favour large dipoles more than r²SCAN's do, so it probably exaggerates differences between layers. The slab's free faces can set its gap. The melt's height is fixed by an assumed volume for each oxide, which the added thickness mostly repeats.", "note": "This is one small glass. Its step scatters from glass to glass by 0.6 to 1.2 V, depending on the layer, so only the mean of many is a prediction. A state's shares are as the DFT code divides it among the atoms, and another division would give other shares.", "zero_of_the_shifts": "The blank only adds HfO₂ to HfO₂, which should shift nothing, yet its vacuum step lies 0.26 ± 0.05 V from that of the stack with no layer, for an unknown cause. So the zero of these shifts is unsure by about that much, and those from the blank were mostly more negative than the measured ones. This layer's mean shift is negative from the blank and positive from the stack with no layer, so the calculation doesn't show which way it moves a threshold.", "threshold_shift_of_all_cells_V": {"mean": -0.193, "standard_error": 0.068, "cells": 116, "mean_from_the_stack_with_no_layer": 0.072}, "r2SCAN": {"vacuum_step_hafnia_less_silica_eV": -1.717, "slab_gap_eV": 1.854, "highest_filled_state_shares": {"O": 0.91, "Si": 0.0, "Hf": 0.05, "U": 0.03, "Ti": 0.0}, "lowest_empty_state_shares": {"O": 0.11, "Si": 0.0, "Hf": 0.0, "U": 0.89, "Ti": 0.0}, "threshold_shift_V": 0.015, "largest_force_left_eV_per_angstrom": 0.084, "dopants": {"Ti": {"effective_coordination_number": 4.68, "oxygen_bond_angstrom": 1.888, "share_of_its_oxygens_on_Si": 0.12, "share_of_its_oxygens_on_Hf": 0.59}, "U": {"effective_coordination_number": 4.16, "oxygen_bond_angstrom": 1.991, "share_of_its_oxygens_on_Si": 0.4, "share_of_its_oxygens_on_Hf": 0.25}}, "Si_O_Si_bridges": 43, "oxygens_on_one_Si": 10, "O_O_bonds": 0}, "structure_from_the_learned_potentials": {"cell_angstrom": [10.5, 10.5, 29.0], "elements": "O O O O O Si Si Si Si O Si Si O O O O O O O O Si Si O O Si Si O O O O Si O O Si Si O O Si O O Si Si Si Si O Si O O O O O O Si Si O O O Si O O O O O Si O O O O O Si O O Hf O Hf Hf Hf Hf O O O O O O O O O O O Hf O O O O O O O O O O O O O O Hf Hf Hf O O O O O Hf Hf Hf O O O O O Hf Hf Hf Hf Hf Hf O Hf O Hf Hf O O O O O Hf Hf O O Hf O O O O O O O U O O O O O Ti Ti O U O Ti O O O O Ti U O O U O O O", "tags": "0110100111100100111001010110001111000011111110111000011100000000001110012211112111212112212221211212122112122121212112121221222211221111212221121111111111111111111111111111", "positions_angstrom": [[1.5, 6.109, 8.335], [2.684, 2.358, 11.965], [2.736, 6.747, 16.783], [9.453, 1.032, 5.008], [1.196, 10.213, 16.356], [4.208, 8.184, 6.014], [9.647, 2.476, 5.803], [9.884, 7.145, 11.579], [3.771, 7.806, 13.531], [3.814, 9.29, 10.188], [8.048, 4.614, 9.188], [3.072, 6.487, 8.202], [7.533, 4.379, 7.705], [0.22, 4.003, 13.791], [8.498, 3.562, 5.39], [2.8, 2.696, 7.328], [2.1, 1.609, 9.547], [0.504, 0.637, 11.372], [5.736, 7.611, 11.099], [9.347, 2.106, 7.366], [7.524, 4.675, 6.118], [10.202, 4.169, 12.26], [7.769, 8.031, 7.447], [6.218, 5.612, 12.675], [6.704, 9.218, 7.477], [10.478, 6.579, 8.672], [10.492, 5.658, 11.743], [3.265, 4.152, 5.243], [8.193, 6.123, 5.734], [9.105, 8.671, 5.207], [1.456, 1.936, 11.018], [6.168, 5.111, 15.361], [9.225, 0.51, 9.486], [7.673, 2.865, 11.508], [9.963, 10.041, 5.52], [0.976, 9.902, 5.0], [5.645, 8.907, 6.292], [2.952, 1.328, 8.192], [5.96, 0.141, 10.884], [0.397, 3.18, 11.16], [6.814, 6.392, 11.389], [4.12, 7.788, 10.712], [9.421, 0.42, 11.079], [5.325, 5.264, 13.982], [9.511, 5.305, 9.001], [2.338, 2.895, 5.771], [8.449, 1.478, 11.841], [3.704, 6.647, 9.674], [7.01, 5.553, 10.032], [3.351, 7.867, 7.367], [0.69, 3.065, 5.639], [9.98, 10.101, 7.142], [4.397, 5.188, 5.881], [5.033, 10.214, 9.619], [5.912, 9.11, 8.844], [10.467, 7.984, 12.828], [5.934, 4.643, 5.678], [2.359, 10.478, 5.616], [3.961, 5.355, 7.45], [3.424, 9.337, 5.194], [2.252, 0.192, 7.248], [2.692, 1.472, 5.021], [4.458, 0.77, 8.456], [8.807, 7.499, 6.34], [10.143, 7.243, 7.203], [4.354, 6.725, 5.267], [10.312, 7.532, 10.011], [8.231, 7.071, 11.757], [7.983, 3.184, 9.928], [9.003, 0.622, 7.924], [7.481, 0.161, 7.494], [3.23, 7.574, 12.034], [4.107, 5.025, 23.571], [5.257, 3.274, 23.996], [8.298, 8.582, 19.843], [0.653, 3.379, 18.518], [0.768, 6.628, 18.119], [0.478, 10.107, 18.678], [0.007, 3.284, 24.0], [1.681, 10.274, 20.314], [7.302, 4.64, 18.113], [1.665, 3.144, 20.311], [2.815, 3.282, 23.946], [4.544, 8.649, 18.361], [5.577, 5.026, 22.182], [1.879, 1.474, 18.325], [10.054, 5.591, 19.278], [5.576, 8.527, 22.179], [0.003, 10.283, 23.994], [5.724, 3.345, 18.739], [8.061, 10.282, 23.945], [8.103, 8.531, 21.988], [5.578, 1.529, 22.177], [1.985, 4.892, 18.389], [2.812, 10.279, 23.942], [6.932, 10.343, 20.294], [3.097, 1.704, 14.878], [2.856, 1.534, 21.987], [7.154, 1.644, 18.3], [2.854, 8.533, 21.982], [9.698, 1.219, 18.105], [5.254, 10.278, 23.992], [5.252, 6.776, 23.994], [6.12, 2.776, 11.882], [5.687, 10.373, 18.552], [1.442, 10.284, 22.469], [3.168, 1.6, 19.908], [8.105, 5.03, 21.99], [0.003, 6.78, 23.996], [9.513, 3.182, 19.773], [8.06, 6.784, 23.945], [4.609, 1.693, 18.314], [6.696, 3.278, 22.47], [8.443, 1.49, 19.9], [1.445, 3.284, 22.471], [9.014, 9.695, 16.362], [7.452, 6.772, 20.272], [8.107, 1.533, 21.989], [8.76, 2.647, 15.641], [8.064, 3.281, 23.946], [3.344, 5.242, 19.877], [4.105, 8.527, 23.568], [9.355, 8.531, 23.573], [8.314, 4.964, 19.842], [6.691, 6.778, 22.47], [9.358, 5.03, 23.574], [2.811, 6.783, 23.938], [4.11, 1.528, 23.57], [4.608, 3.805, 13.794], [8.241, 1.023, 16.635], [6.693, 10.279, 22.47], [0.326, 8.533, 22.183], [4.269, 3.393, 20.162], [6.982, 3.263, 20.359], [1.786, 6.816, 20.158], [4.341, 6.861, 20.288], [9.359, 1.533, 23.574], [3.236, 8.487, 19.958], [0.328, 1.536, 22.183], [2.856, 5.028, 21.985], [1.44, 6.782, 22.466], [7.867, 6.915, 16.772], [9.516, 10.288, 20.151], [0.326, 5.032, 22.181], [4.138, 6.345, 14.159], [4.844, 5.079, 18.17], [3.796, 10.314, 16.568], [10.382, 4.866, 16.897], [4.429, 1.946, 13.114], [6.499, 10.435, 16.482], [5.183, 8.632, 13.526], [8.687, 9.575, 11.622], [8.57, 3.988, 12.294], [2.644, 8.488, 14.474], [10.253, 3.686, 15.534], [2.257, 1.196, 16.332], [0.254, 7.533, 15.946], [3.41, 8.458, 16.563], [4.241, 10.365, 20.099], [7.281, 8.609, 16.265], [9.992, 8.244, 18.747], [5.57, 7.64, 16.291], [7.786, 8.762, 14.333], [1.943, 8.6, 18.293], [6.322, 5.958, 16.951], [10.466, 8.947, 14.759], [10.219, 0.028, 13.969], [6.433, 0.744, 13.722], [6.834, 9.675, 12.689], [4.042, 0.255, 12.684], [0.986, 2.646, 16.403], [7.211, 8.941, 18.254]]}, "structure_after_r2SCAN": {"cell_angstrom": [10.5, 10.5, 29.0], "elements": "O O O O O Si Si Si Si O Si Si O O O O O O O O Si Si O O Si Si O O O O Si O O Si Si O O Si O O Si Si Si Si O Si O O O O O O Si Si O O O Si O O O O O Si O O O O O Si O O Hf O Hf Hf Hf Hf O O O O O O O O O O O Hf O O O O O O O O O O O O O O Hf Hf Hf O O O O O Hf Hf Hf O O O O O Hf Hf Hf Hf Hf Hf O Hf O Hf Hf O O O O O Hf Hf O O Hf O O O O O O O U O O O O O Ti Ti O U O Ti O O O O Ti U O O U O O O", "tags": "0110100111100100111001010110001111000011111110111000011100000000001110012211112111212112212221211212122112122121212112121221222211221111212221121111111111111111111111111111", "positions_angstrom": [[1.5, 6.109, 8.335], [2.821, 2.316, 11.916], [3.392, 6.996, 16.754], [9.453, 1.032, 5.008], [1.611, 10.332, 16.397], [4.208, 8.184, 6.014], [9.647, 2.476, 5.803], [9.949, 7.217, 11.57], [3.946, 7.788, 13.512], [3.87, 9.317, 10.244], [8.099, 4.644, 9.168], [3.072, 6.487, 8.202], [7.533, 4.379, 7.705], [0.484, 4.193, 13.768], [8.498, 3.562, 5.39], [2.8, 2.696, 7.328], [2.122, 1.618, 9.54], [0.549, 0.685, 11.345], [5.799, 7.64, 11.068], [9.347, 2.106, 7.366], [7.524, 4.675, 6.118], [10.351, 4.247, 12.269], [7.769, 8.031, 7.447], [6.323, 5.639, 12.637], [6.704, 9.218, 7.477], [10.496, 6.618, 8.67], [10.547, 5.716, 11.676], [3.265, 4.152, 5.243], [8.193, 6.123, 5.734], [9.105, 8.671, 5.207], [1.532, 1.956, 11.013], [6.494, 5.215, 15.293], [9.241, 0.528, 9.483], [7.825, 2.912, 11.516], [9.963, 10.041, 5.52], [0.976, 9.902, 5.0], [5.645, 8.907, 6.292], [2.952, 1.328, 8.192], [6.101, 0.193, 10.764], [0.537, 3.236, 11.197], [6.896, 6.444, 11.36], [4.183, 7.792, 10.7], [9.481, 0.419, 11.06], [5.521, 5.299, 13.992], [9.542, 5.344, 8.987], [2.338, 2.895, 5.771], [8.476, 1.449, 11.845], [3.723, 6.67, 9.667], [7.066, 5.576, 10.021], [3.351, 7.867, 7.367], [0.69, 3.065, 5.639], [9.98, 10.101, 7.142], [4.397, 5.188, 5.881], [5.059, 10.222, 9.593], [5.893, 9.082, 8.828], [10.596, 7.992, 12.844], [5.934, 4.643, 5.678], [2.359, 10.478, 5.616], [3.961, 5.355, 7.45], [3.424, 9.337, 5.194], [2.252, 0.192, 7.248], [2.692, 1.472, 5.021], [4.458, 0.77, 8.456], [8.807, 7.499, 6.34], [10.143, 7.243, 7.203], [4.354, 6.725, 5.267], [10.35, 7.599, 9.994], [8.307, 7.102, 11.756], [8.148, 3.236, 9.952], [9.003, 0.622, 7.924], [7.481, 0.161, 7.494], [3.343, 7.53, 12.052], [4.833, 5.267, 23.512], [5.983, 3.516, 23.936], [8.939, 8.822, 19.79], [1.328, 3.635, 18.413], [1.374, 6.878, 18.084], [1.116, 10.313, 18.69], [0.733, 3.526, 23.94], [2.395, 10.534, 20.262], [7.886, 4.907, 18.049], [2.357, 3.401, 20.228], [3.541, 3.524, 23.887], [5.143, 8.966, 18.252], [6.304, 5.268, 22.122], [2.451, 1.694, 18.256], [10.676, 5.892, 19.283], [6.303, 8.769, 22.12], [0.73, 10.525, 23.935], [6.358, 3.548, 18.689], [8.788, 10.523, 23.886], [8.83, 8.773, 21.928], [6.304, 1.771, 22.118], [2.611, 5.16, 18.318], [3.539, 10.521, 23.883], [7.632, 10.566, 20.23], [3.264, 1.732, 14.684], [3.583, 1.776, 21.928], [7.748, 1.866, 18.247], [3.581, 8.775, 21.923], [10.188, 1.183, 17.986], [5.98, 10.52, 23.933], [5.978, 7.018, 23.935], [6.252, 2.89, 11.829], [6.33, 10.62, 18.548], [2.169, 10.526, 22.41], [3.803, 1.814, 19.842], [8.832, 5.272, 21.931], [0.729, 7.022, 23.936], [10.159, 3.386, 19.542], [8.787, 7.026, 23.886], [5.213, 1.9, 18.269], [7.422, 3.52, 22.411], [9.099, 1.7, 19.819], [2.172, 3.526, 22.412], [9.402, 9.811, 15.989], [8.106, 7.015, 20.216], [8.833, 1.775, 21.93], [9.192, 2.823, 15.638], [8.79, 3.523, 23.887], [3.989, 5.458, 19.81], [4.831, 8.769, 23.509], [10.082, 8.772, 23.514], [8.944, 5.204, 19.763], [7.418, 7.019, 22.411], [10.085, 5.272, 23.515], [3.537, 7.024, 23.879], [4.836, 1.769, 23.511], [4.788, 3.854, 13.88], [8.753, 1.149, 16.56], [7.42, 10.521, 22.41], [1.053, 8.775, 22.124], [4.945, 3.619, 20.114], [7.674, 3.487, 20.287], [2.465, 7.056, 20.129], [5.022, 7.081, 20.139], [10.085, 1.775, 23.515], [3.915, 8.708, 19.902], [1.055, 1.778, 22.124], [3.582, 5.27, 21.926], [2.167, 7.024, 22.407], [8.348, 7.094, 16.532], [10.205, 10.521, 20.178], [1.053, 5.274, 22.122], [4.322, 6.367, 14.2], [5.426, 5.25, 18.07], [4.228, 10.578, 16.424], [10.917, 5.034, 16.916], [4.607, 2.035, 13.025], [6.969, 10.634, 16.472], [5.315, 8.646, 13.526], [8.788, 9.574, 11.631], [8.741, 3.95, 12.383], [2.88, 8.567, 14.461], [10.658, 3.887, 15.536], [2.623, 1.33, 16.257], [0.788, 7.65, 16.037], [3.979, 8.708, 16.497], [4.932, 10.596, 20.091], [7.736, 8.785, 16.207], [10.604, 8.498, 18.682], [6.03, 7.782, 16.259], [7.766, 9.087, 14.167], [2.573, 8.808, 18.261], [6.798, 6.099, 16.844], [11.071, 8.99, 14.724], [11.008, 0.049, 13.877], [6.492, 0.953, 13.701], [6.859, 9.844, 12.618], [4.347, 0.293, 12.558], [1.414, 2.814, 16.359], [7.839, 9.14, 18.173]]}, "run_times": ["melt and quench of 2 cells with the learned potential PET-MAD, 64 runs (172 atoms): 2,239 to 7,518 s each on 4 vCPUs (AMD EPYC, Intel Xeon).", "r²SCAN relaxation, 127 runs (172 atoms): 419 to 7,161 s each on 16 vCPUs (AMD EPYC, Intel Xeon).", "HSE06 single point, 3 runs (172 atoms): 728 to 854 s each on 16 vCPUs (AMD EPYC)."]}